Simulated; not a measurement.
{"formula": "Ba6Pd2Au", "space_group": "C2/m", "property": "one free layer's structure and bands, and the energy to peel it off the crystal", "method": {"name": "r²SCAN+rVV10", "program": "dft", "known_error": "Layers with moments or a Hubbard U are all but untested against measurement, and in our tests of r²SCAN+rVV10 on others its exfoliation energies lay within the wide scatter of measurements for three crystals and 35% under the one measurement for a fourth, and of gapless layers only graphene has been compared, whose work function it put 0.3 eV too low."}, "notes": ["The layer's values leave out spin–orbit coupling.", "The free layer keeps the order of spins that it has within the crystal, and no other was tried.", "r²SCAN can give a metal moments that the real one lacks, so the layer's may be false, and so may the bands that it has with them.", "The layer was relaxed with about 14 Å of vacuum between its images, keeping its symmetry, and wasn't tested for distortions or unstable vibrations. Its cell is converged to about 0.3% by its stress, with any steps made between relaxations in fixed cells.", "The space group and the ground state are the bulk crystal's, as are the sizes of the errors in the later notes, though their warnings about the method hold for the layer too."], "caution": "Some of these results are doubtful; see the notes after them.", "values": {"exfoliation_energy_meV_per_Å2": 32.1, "exfoliation_energy_meV_per_atom": 199, "layer_band_gap_eV": 0.0, "layer_states_at_fermi_level_per_eV_per_atom": 0.86, "layer_work_function_eV": 2.55, "layer_magnetic_order": "ferromagnetic", "layer_net_moment_μB_per_formula_unit": 0.78, "layer_thickness_between_outermost_nuclei_Å": 3.4, "layer_strain_when_freed_percent": {"least": 0.2, "greatest": 0.5}, "layer_spacing_in_the_crystal_Å": 7.3, "shortest_contact_between_layers_Å": 4.55}, "structure": {"free_layer": {"layer_group_in_its_standard_setting": "c2/m11", "cell": {"a": 4.642, "b": 12.329, "gamma": 100.85}, "columns": ["element", "x", "y", "height_Å"], "atoms": [["Ba", 0.5587, 0.1175, -1.7], ["Ba", 0.886, 0.772, -1.68], ["Ba", 0.2224, 0.4449, -1.662], ["Ba", 0.7776, 0.5552, 1.662], ["Ba", 0.114, 0.228, 1.68], ["Ba", 0.4413, 0.8825, 1.7], ["Pd", 0.6671, 0.3343, -0.001], ["Pd", 0.3329, 0.6657, 0.001], ["Au", 0.0, 0.0, 0.0]], "relaxed_in": "r²SCAN+rVV10"}, "bulk_crystal": {"cell": {"a": 19.842, "b": 4.619, "c": 9.064, "beta": 101.12}, "sites": [["Ba", "4i", 0.1662, 0, 0.0972], ["Ba", "4i", 0.1706, 0, 0.5748], ["Ba", "4i", 0.4944, 0, 0.7482], ["Pd", "4i", 0.3334, 0, 0.6657], ["Au", "2a", 0, 0, 0]], "relaxed_in": "r²SCAN+rVV10", "starting_structure": "a calculated one from the Alexandria database"}}, "ground_state": {"method": "r²SCAN+rVV10", "program": "dft", "energy_above_hull_meV_per_atom": 8, "magnetic_order": "ferromagnetic", "kind_of_order_is_decided_in_this_method": false}, "notes_on_the_results": {"notes": ["Those differ slightly, which adds to the error of any difference between the runs, and can by itself fail a check.", "The shortest contact between the crystal's layers is Ba–Ba, which may be partly a chemical bond, unlike those in the van der Waals crystals of our tests.", "The remaining notes are on the crystal's structure and ground state.", "The magnetic order is undecided, since no order with opposed spins was tried. DFT often gives a metal weak moments that the real one lacks, so this one's may not be real."]}, "run_times": {"this_property": ["r²SCAN+rVV10 single point, 8 runs (9 atoms, 540 k-points, spin-polarised): 2.0 to 3.9 min each on 16 vCPUs (AMD EPYC), summing to 23 min.", "r²SCAN+rVV10 single point, 2 runs (9 atoms, 60 k-points, spin-polarised, cell with vacuum): 1.7 to 8.6 min each on 16 vCPUs.", "r²SCAN+rVV10 relaxation in a fixed cell, 5 runs (9 atoms, 60 k-points, spin-polarised, cell with vacuum): from 2.8 min (3 steps) to 25 min (7 steps) on 16 vCPUs (AMD EPYC), summing to 41 min.", "r²SCAN+rVV10 single point with band energies (9 atoms, 60 k-points, bands at 98 k-points, spin-polarised, cell with vacuum): 2.6 min on 16 vCPUs (AMD EPYC).", "Together these used 20 vCPU-hours."]}}